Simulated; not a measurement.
{"formula": "SrIn6Sn4", "space_group": "P-6m2", "property": "Bader charges", "method": {"name": "r²SCAN, with Bader's analysis of the density", "program": "our DFT code", "known_error": "In our tests on over 100 crystals, our DFT code's and VASP's mean charges of an element differed by 0.01 e in the median, and by about 0.3 e at most, in perchlorates, where our DFT code's match a calculation with all the electrons."}, "notes": ["Sites are numbered by element in the order of the structure's list, and are given only where an element's atoms differ by 0.05 e or more.", "A Bader charge is not an oxidation state: in a salt it's usually smaller, and in an alloy it also counts how the atoms share the space.", "Our own script averages the atoms' charges, and gives any maximum of the density on a bond between two like atoms of a non-metal or metalloid to those atoms.", "Electrons between the atoms, as in an electride, count as an atom's unless the density has a maximum there.", "The values leave out spin–orbit coupling.", "The remaining notes are on the crystal's structure and ground state.", "r²SCAN puts grey tin, the reference for Sn, about 0.1 eV per atom too far below white tin, the metal (against the real difference in Mehl et al., arXiv:2010.07168). So a metal's formation energy can be about 0.1 eV too high for each Sn atom, as our fit to measured intermetallics also finds, with a wide scatter. That changes its energy above the hull only where elemental Sn is a competing phase."], "structure": {"cell": {"a": 9.289, "c": 4.288}, "sites": [["Sr", "1a", 0, 0, 0], ["In", "3j", 0.5388, 0.4612, 0], ["In", "3k", 0.1934, 0.8066, 0.5], ["Sn", "1c", "1/3", "2/3", 0], ["Sn", "3k", 0.8158, 0.1842, 0.5]], "relaxed_in": "r²SCAN", "starting_structure": "a calculated one from the Alexandria database"}, "values": {"mean_charges_e": {"Sr": 1.38, "In": 0.09, "Sn": -0.47}, "charges_of_unlike_sites_e": {"In1": 0.17, "In2": 0.0, "Sn1": -0.33, "Sn2": -0.52}, "mean_basin_volumes_Å3": {"Sr": 23.0, "In": 27.9, "Sn": 32.5}}, "ground_state": {"method": "r²SCAN", "program": "our DFT code", "energy_above_hull_meV_per_atom": 122, "magnetic_order": "none"}, "run_times": {"this_property": ["Our DFT code, r²SCAN single point with Bader charges (11 atoms, 324 k-points): 64 s on 4 vCPUs (Intel Xeon)."]}}